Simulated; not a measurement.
{"formula": "Ta4W3Pd", "space_group": "Pmmm", "property": "plasma frequency and Fermi velocity", "method": {"name": "r²SCAN", "program": "The DFT code and BoltzTraP2 26.3.1", "known_error": "In our tests on 28 metals, its plasma frequencies missed the measured ones by 13% in the median and were mostly too high, most of all in the magnets Fe and FeSn, at 1.7 and 2.6 times the measured."}, "notes": ["BoltzTraP2 interpolated the bands from 1690 irreducible k-points. The sums over the Fermi surface are at 300 K, without spin–orbit coupling. The plasma frequency is Drude's, unscreened. All electrons are taken to have one mean free path λ, which isn't calculated. Correlations that make electrons heavier are left out."], "structure": {"cell": {"a": 3.247, "b": 4.567, "c": 9.028}, "sites": [["Ta", "1a", 0, 0, 0], ["Ta", "1c", 0, 0, 0.5], ["Ta", "2r", 0, 0.5, 0.2461], ["W", "1f", 0.5, 0.5, 0], ["W", "2s", 0.5, 0, 0.2555], ["Pd", "1h", 0.5, 0.5, 0.5]], "relaxed_in": "r²SCAN", "starting_structure": "a calculated one from the Alexandria database"}, "values": {"plasma_frequency_eV": 4.56, "rms_fermi_velocity_1e5_m_per_s": 4.18, "resistivity_times_mean_free_path_1e-16_ohm_m2": 11.6, "lowest_plasma_frequency_eV": 4.38, "highest_plasma_frequency_eV": 4.85, "resistivity_times_mean_free_path_along_best_axis_1e-16_ohm_m2": 9.32, "resistivity_times_mean_free_path_along_worst_axis_1e-16_ohm_m2": 13.7}, "ground_state": {"method": "r²SCAN", "program": "dft", "energy_above_hull_meV_per_atom": 63, "magnetic_order": "none"}, "notes_on_the_results": {"notes": ["The plasma frequency is 4.85 eV along a, 4.43 along c and 4.38 along b, with a root mean square of 4.56. On their own k-mesh, these sums have 0.76 states per eV and atom at the Fermi level.", "The resistivity times λ is 9.32 × 10⁻¹⁶ Ω m² along a, 12.9 along c and 13.7 along b, with a harmonic mean of 11.6."]}, "run_times": {"this_property": ["r²SCAN single point with band energies (8 atoms, 324 k-points, bands at 108 k-points): 41 s on 4 vCPUs (Intel Xeon).", "r²SCAN single point with band energies, 7 runs (8 atoms, 324 k-points): from 6 s to 21 s (both of those: bands at 320 k-points) on 16 vCPUs, summing to 85 s.", "BoltzTraP2, band interpolation and Boltzmann transport, 4 runs (8 atoms, 8 bands): from 4 s (108 irreducible k-points) to 12 s (1,690 irreducible k-points) on 4 vCPUs (AMD EPYC), summing to 26 s.", "Together these used 27 vCPU-minutes."]}}